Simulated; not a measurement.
{"formula": "NaRaIrH6", "space_group": "F-43m", "property": "relaxed structure and formation energy", "method": {"name": "r²SCAN", "program": "dft", "known_error": "On compounds other than oxides and halides in our tests, it missed measured formation enthalpies by 0.06 eV per atom and volumes by 1.6% on average."}, "notes": ["A learned potential took the relaxation's first steps, and DFT finished it. No distortion of lower symmetry was looked for, except any that an order of spins or orbitals brings, so the crystal may be unstable against one.", "The values with spin–orbit coupling rest on a further run, with no atom moved. All the others leave it out.", "The hull is built from a list of measured and predicted phases of these elements, in the same method. Most of those were relaxed by a learned potential and then loosely by DFT, which in a few left the potential's cell as it was.", "In our tests the cohesive energies of 22 transition metals missed by 0.4 eV per atom on average, and a compound carries its elements' errors in proportion.", "The formation energy leaves out zero-point energy, which matters with so much hydrogen.", "The formation energy is relative to bcc Na, bcc Ra, fcc Ir and H₂ molecules.", "Our list of phases has no other structure of this formula, so none was compared.", "Nearly all the compounds of Ra from which the hull is built are copies of like elements' compounds, so a missing competing phase is likelier than usual.", "Radium has no stable isotope, so this crystal is radioactive.", "The gap in r²SCAN is typically 20 to 30% too narrow, by our tests.", "With spin–orbit coupling a gap in r²SCAN is usually too narrow, so it needn't be nearer the real one than the gap without."], "structure": {"cell": {"a": 7.977}, "sites": [["Na", "4a", 0, 0, 0], ["Ra", "4b", 0.5, 0.5, 0.5], ["Ir", "4c", 0.25, 0.25, 0.25], ["H", "24g", 0.0401, 0.25, 0.25]], "relaxed_in": "r²SCAN", "before_relaxation": {"source": "a calculated one, made by putting other elements into a structure from the Materials Project or the Crystallography Open Database, with its cell estimated from like compounds, by learned potentials and a fit to DFT's volumes", "space_group": "F-43m", "cell": {"a": 7.976}, "sites": [["Na", "4a", 0, 0, 0], ["Ra", "4b", 0.5, 0.5, 0.5], ["Ir", "4c", 0.25, 0.25, 0.25], ["H", "24g", 0.0407, 0.25, 0.25]]}}, "values": {"formation_energy_eV_per_atom": -0.578, "energy_above_hull_meV_per_atom": 0, "cohesive_energy_eV_per_atom": 3.21, "band_gap_eV": 3.55, "gap_is_direct": false, "least_direct_gap_eV": 3.6, "density_g_per_cm3": 5.85, "volume_Å3_per_atom": 14.1, "magnetic_order": "none", "formation_energy_with_spin_orbit_eV_per_atom": -0.579, "band_gap_with_spin_orbit_eV": 3.27, "least_direct_gap_with_spin_orbit_eV": 3.32, "dimensions_of_bonding": 3, "is_polar": false, "nearest_neighbours_Å": {"Ir–H": 1.67, "Na–H": 2.84, "Ra–H": 2.84}, "neighbours": {"Na": "12 H at 2.84 Å [distorted NaH₁₂ cuboctahedron]", "Ra": "12 H at 2.84 Å [distorted RaH₁₂ cuboctahedron]", "Ir": "6 H at 1.67 Å [IrH₆ octahedron]", "H": "1 Ir at 1.67 Å, 2 Na at 2.84 Å and 2 Ra at 2.84 Å"}, "shortest_distances_of_other_pairs_Å": {"Na–Ir": 3.45, "Ra–Ir": 3.45, "Na–Ra": 3.99}, "lowest_mixture_of_other_formulas": [{"formula": "Ra3Ir2H12", "space_group": "P-3m1", "share_of_atoms": 0.63, "formation_energy_eV_per_atom": -0.624, "structure_is_by_analogy": true}, {"formula": "Na3IrH6", "space_group": "Pnma", "share_of_atoms": 0.37, "formation_energy_eV_per_atom": -0.468, "structure_is_from": "the Materials Project"}], "energy_above_that_mixture_meV_per_atom": -11}, "notes_on_the_results": {"notes": ["Through its 12 H, Na shares faces with 6 Ra and 4 Ir, and corners with 12 Na. Through its 12 H, Ra shares faces with 6 Na and 4 Ir, and corners with 12 Ra. Through its 6 H, Ir shares faces with 4 Na and 4 Ra.", "The relaxed crystal is itself among the listed phases, one built by analogy with a form of NaBaIrH₆.", "No moments survive from a start with parallel spins.", "The band gap is indirect, from Γ to X. The least direct gap lies at X."]}, "run_times": {"relaxation_and_ground_state": ["The learned potential PET-MAD, first guess at the structure, which DFT may not use (9 atoms): 17 s on 4 vCPUs (Intel Xeon).", "r²SCAN single point, 3 runs (9 atoms): from 4 s (4×4×4 k-mesh) to 9 s (4×4×4 k-mesh, spin-polarised) on 4 vCPUs (AMD EPYC), summing to 20 s.", "r²SCAN relaxation (9 atoms, 4×4×4 k-mesh, 4 steps): 9 s on 4 vCPUs (AMD EPYC).", "r²SCAN single point with band energies, 2 runs (9 atoms, 4×4×4 k-mesh): 5 s (bands at 6 k-points) and 7 s (bands at 33 k-points) on 4 vCPUs (AMD EPYC).", "r²SCAN+SOC single point with band energies (9 atoms, 4×4×4 k-mesh, bands at 9 k-points): 17 s on 4 vCPUs (AMD EPYC).", "r²SCAN+SOC single point with band energies (9 atoms, 4×4×4 k-mesh, with a search for the band edges over many further k-points): 20 s on 16 vCPUs (AMD EPYC).", "Together these used 10 vCPU-minutes."]}}